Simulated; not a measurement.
{"formula": "In2S3", "space_group": "Cm", "property": "one free layer's structure and bands, and the energy to peel it off the crystal", "method": {"name": "r²SCAN+rVV10, with HSE06 for the gap that is marked so", "program": "dft", "known_error": "In our tests its exfoliation energies lay within the wide scatter of measurements for three crystals and 35% under the one measurement for a fourth, the gaps of 11 monolayers were on average a fifth narrower than tunnelling spectra give on a substrate (which itself narrows them), and the ionisation energies of three dichalcogenides were within 0.15 eV of the usual values on a substrate, so that with the narrow gaps their affinities came out 0.4 to 0.6 eV too large, while wide-gap BN's ionisation energy was 1.5 eV too small. Those tests were all without HSE06."}, "notes": ["Here k is in the reciprocal vectors of the layer's cell.", "The layer is polar, so its ionisation energies and affinities are for its lower face and then its upper one, by the heights in its structure.", "The layer's values leave out spin–orbit coupling.", "The shortest contact between the crystal's layers is S–S.", "The layer was relaxed with about 14 Å of vacuum between its images, keeping its symmetry, and wasn't tested for distortions or unstable vibrations. Its cell is converged to about 0.3% by its stress, with any steps made between relaxations in fixed cells.", "The space group and the ground state are the bulk crystal's, as are the sizes of the errors in the later notes, though their warnings about the method hold for the layer too.", "The remaining notes are on the crystal's structure and ground state.", "The gap in r²SCAN+rVV10 is typically 20 to 30% too narrow, by our tests."], "caution": "Some of these results are doubtful; see the notes after them.", "values": {"exfoliation_energy_meV_per_Å2": 16.9, "exfoliation_energy_meV_per_atom": 43, "layer_band_gap_eV": 1.77, "layer_gap_is_direct": false, "layer_least_direct_gap_eV": 2.0, "layer_valence_top_at": "Γ", "layer_conduction_bottom_at": "k = (0.5, 0)", "layer_band_gap_hse06_eV": 2.26, "layer_ionisation_energy_eV": [7.08, 7.14], "layer_electron_affinity_eV": [5.3, 5.37], "layer_step_in_vacuum_level_eV": 0.07, "layer_magnetic_order": "none", "layer_thickness_between_outermost_nuclei_Å": 6.06, "layer_strain_when_freed_percent": {"least": -0.2, "greatest": -0.1}, "layer_spacing_in_the_crystal_Å": 9.01, "shortest_contact_between_layers_Å": 3.66}, "structure": {"free_layer": {"layer_group_in_its_standard_setting": "cm11", "cell": {"a": 3.776, "b": 3.83, "gamma": 119.54}, "columns": ["element", "x", "y", "height_Å"], "atoms": [["In", 0.3193, 0.6386, -1.816], ["In", 0.9991, 0.9983, 1.813], ["S", 0.99, 0.9799, -3.03], ["S", 0.598, 0.196, -0.005], ["S", 0.3249, 0.6498, 3.03]], "relaxed_in": "r²SCAN+rVV10"}, "bulk_crystal": {"cell": {"a": 6.677, "b": 3.782, "c": 9.303, "beta": 104.37}, "sites": [["In", "2a", 0, 0, 0], ["In", "2a", 0.182, 0, 0.5982], ["S", "2a", 0.3723, 0, 0.1347], ["S", "2a", 0.5312, 0, 0.799], ["S", "2a", 0.8062, 0, 0.4641]], "relaxed_in": "r²SCAN+rVV10", "starting_structure": "a calculated one from the Alexandria database"}}, "ground_state": {"method": "r²SCAN+rVV10", "program": "dft", "energy_above_hull_meV_per_atom": 27, "magnetic_order": "none"}, "notes_on_the_results": {"notes": ["Where the edges lie is less sure than the gap, since other valleys may come close.", "In HSE06, by the DFT code, at the same positions and without spin–orbit coupling or a dipole correction, the layer's gap is 2.26 eV, indirect by 0.26 eV. The crystal's gap in HSE06 is 1.88 eV.", "The remaining notes are on the crystal's structure and ground state.", "The crystal lies 27 meV per atom above another structure of this formula, a measured one (COD 4000813) in space group I4_1/amd."]}, "run_times": {"this_property": ["r²SCAN+rVV10 single point, 7 runs (5 atoms): from 4 s (108 k-points) to 11 s (36 k-points, cell with vacuum) on 4 vCPUs (AMD EPYC), summing to 50 s.", "r²SCAN+rVV10 relaxation in a fixed cell, 4 runs (5 atoms, 36 k-points, cell with vacuum): from 10 s (4 steps) to 13 s (6 steps) on 4 vCPUs (AMD EPYC), summing to 47 s.", "r²SCAN+rVV10 single point with band energies, 2 runs (5 atoms, 36 k-points, cell with vacuum): 16 s (bands at 40 k-points) and 25 s (bands at 75 k-points) on 4 vCPUs (AMD EPYC).", "HSE06 single point with band energies, 2 runs (5 atoms, bands at 4 k-points): 16 s (36 k-points) and 23 s (144 k-points) on 16 vCPUs (AMD EPYC).", "Together these used 20 vCPU-minutes."]}}